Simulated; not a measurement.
{"formula": "AcCoIO6", "space_group": "P312", "property": "Bader charges", "method": {"name": "r²SCAN, with Bader's analysis of the density", "program": "our DFT code", "known_error": "In our tests on over 100 crystals, our DFT code's and VASP's mean charges of an element differed by 0.01 e in the median, and by about 0.3 e at most, in perchlorates, where our DFT code's match a calculation with all the electrons."}, "notes": ["A Bader charge is not an oxidation state: in a salt it's usually smaller, and in an alloy it also counts how the atoms share the space.", "Our own script averages the atoms' charges, and gives any maximum of the density on a bond between two like atoms of a non-metal or metalloid to those atoms.", "The values leave out spin–orbit coupling.", "The remaining notes are on the crystal's structure and ground state.", "r²SCAN can choose the wrong magnetic order, or give one to a crystal that really has none."], "caution": "The crystal's structure or ground state is in some doubt; see the notes after the results.", "structure": {"cell": {"a": 5.275, "c": 5.319}, "sites": [["Co", "1a", 0, 0, 0], ["Ac", "1d", "1/3", "2/3", 0.5], ["I", "1e", "2/3", "1/3", 0], ["O", "6l", 0.3599, 0.0553, 0.7958]], "relaxed_in": "r²SCAN", "starting_structure": "a calculated one from the Alexandria database"}, "values": {"mean_charges_e": {"Co": 1.41, "Ac": 2.44, "I": 3.6, "O": -1.24}, "mean_basin_volumes_Å3": {"Co": 9.2, "Ac": 22.8, "I": 8.5, "O": 14.6}}, "ground_state": {"method": "r²SCAN", "program": "our DFT code", "energy_above_hull_meV_per_atom": 22, "magnetic_order": "antiferromagnetic"}, "notes_on_the_results": {"notes": ["The remaining notes are on the crystal's structure and ground state.", "In its magnetic order, a distortion strains the crystal by up to 0.4% and shifts atoms by up to 0.02 Å, which is averaged out in the structure that is given.", "Without a U, the gap in r²SCAN of a compound with moments on an open d shell can be several times too narrow."]}, "run_times": {"this_property": ["Our DFT code, r²SCAN single point with Bader charges (36 atoms, 96 k-points, spin-polarised): 3.3 min on 16 vCPUs (Intel Xeon)."]}}